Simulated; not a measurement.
{"formula": "AgCd2GaSe4", "space_group": "Cm", "property": "dielectric response", "method": {"name": "r²SCAN perturbation theory for the field, and r²SCAN+rVV10 finite displacements for the vibrations, at 0 K", "program": "dft", "known_error": "In our tests against measurements, in r²SCAN, electronic permittivities were typically 5% off (81 crystals)."}, "notes": ["The remaining notes are on the crystal's structure and ground state.", "r²SCAN+rVV10 puts Cu's and Ag's filled d levels too high, so such a compound's gap is typically 0.6 to 1.1 eV too narrow, and can close."], "caution": "Some of these results are doubtful; see the notes after them.", "structure": {"cell": {"a": 15.322, "b": 4.169, "c": 7.362, "beta": 115.85}, "sites": [["Ag", "2a", 0, 0, 0], ["Cd", "2a", 0.2301, 0, 0.8917], ["Cd", "2a", 0.7533, 0, 0.4414], ["Ga", "2a", 0.4923, 0, 0.4619], ["Se", "2a", 0.0377, 0, 0.6782], ["Se", "2a", 0.3154, 0, 0.3036], ["Se", "2a", 0.5635, 0, 0.2344], ["Se", "2a", 0.8103, 0, 0.8243]], "relaxed_in": "r²SCAN+rVV10", "starting_structure": "a calculated one from the Materials Project"}, "values": {"static_permittivity": null, "electronic_permittivity": null, "ionic_permittivity": null, "refractive_index": null, "principal_refractive_indices": null, "birefringence": null, "reflectance_below_the_gap": null, "electronic_polarisability_Å3_per_formula_unit": null, "static_permittivity_tensor": null, "electronic_permittivity_tensor": null, "born_charges_e": null, "infrared_active_frequencies_cm-1": null, "permittivity_that_each_adds": null, "other_optical_frequencies_cm-1": null, "highest_polar_longitudinal_frequency_cm-1": null}, "ground_state": {"method": "r²SCAN+rVV10", "program": "dft", "energy_above_hull_meV_per_atom": 50, "magnetic_order": "none"}, "notes_on_the_results": {"notes": ["The numbers that follow are only as calculated, and are too unsure to count as results. In r²SCAN+rVV10 the least direct gap is only 0.12 eV, under our limit of 0.3 eV, below which the response to a field may not be converged.", "Electronic permittivity ε∞, with the ions held: 10.54 along b, and from 7.60 to 7.88 in the plane of a and c, with a mean of 8.67. Well below the gap and above the vibrations, the mean gives a refractive index of 2.945, and the birefringence is 0.490. The least direct gap is only 0.12 eV in r²SCAN+rVV10, whose gaps are usually too narrow, so the electronic permittivity and the figures that grow with it may be too large. In our tests r²SCAN's ε∞ was 7% above measurement in GaAs, but 29% in Cu₂O, whose band edge has d states.", "Born charges in e, as means over directions, with their range over an element's sites: Ag +1.22, Cd +2.17 to +2.21, Ga +2.61, Se −2.24 to −1.88.", "Static permittivity, with the ions free and the cell held: 15.1 along b, and from 10.7 to 11.5 in the plane of a and c, with a mean of 12.4. Of the 3.73 that the ions add to the mean permittivity, 0.74 comes from the vibration at 168 cm⁻¹ (kinetic energy 57% Se and 39% Ga), 0.41 from that at 155 cm⁻¹ (63% Se and 28% Ag) and 0.32 from that at 118 cm⁻¹ (46% Ag, 32% Cd and 18% Se). The lowest vibration that adds 0.1 or more is at 40 cm⁻¹ (46% Cd, 32% Se and 13% Ag), and adds 0.10. The polar vibrations' mean frequency, weighted by what each adds and taken over inverse squares, is 108 cm⁻¹. That leaves out those under 36 cm⁻¹, which together add only 0.06.", "Optical vibrations at Γ, without the longitudinal shift, run from 18 to 261 cm⁻¹, and number 21. The lowest optical vibration's kinetic energy is 48% Ag, 32% Se and 20% Cd, and the highest one's 62% Ga and 38% Se. With the field that a long polar wave brings, the highest frequency in any direction is 272 cm⁻¹.", "The lowest frequency is too near zero to tell whether the crystal would distort, since for such a vibration a real one under 20 cm⁻¹ can't be told from an imaginary one.", "The remaining notes are on the crystal's structure and ground state.", "Another structure of this formula, one from Alexandria in space group I-42m, lies 48 meV per atom below the crystal."]}, "run_times": {"this_property": ["r²SCAN+rVV10 finite-difference Γ-point phonons with their ground state (8 atoms, 200 k-points): 3.8 min on 16 vCPUs (AMD EPYC).", "r²SCAN DFPT permittivity and Born charges with their ground state (8 atoms, 200 k-points, 2,000-point k-mesh for the density and further k-points of its own for the field's response): 13 s on one H100 GPU.", "Together these used 60 vCPU-minutes and 13 s of an H100."]}}